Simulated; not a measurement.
{"material": "amorphous Si₇₇P₂₃ oxide", "family": "silicate glasses and oxynitrides", "design": {"base": "Si", "second": "P", "second_percent": 23, "third": null, "third_percent": 0, "fourth": null, "fourth_percent": 0, "nitrogen": 0}, "nominal_atomic_percent": {"O": 67.9, "P": 7.38, "Si": 24.72}, "method": "One cell of this glass, which learned potentials quenched from the melt and DFT then relaxed. One cell's values scatter about the glass's. Springs kept the hot anions from pairing. So fast a quench leaves more disorder than a real glass has, and the composition may really crystallise or unmix. VASP then calculated the cells in r²SCAN+rVV10 at one k-point, without spin. A cell counts as relaxed if no force is over 0.15 eV/Å. A learned potential proposes how the ions follow a strain or a field, and directions in which it slides are pinned. That can leave one cell's modulus a fifth too high. The moduli are Voigt's averages, an upper bound. Neighbours are counted within 1.32 times the cation's usual distance to its three nearest anions, and their means are over the cations. The mean bond length averages each kind of bond's median. The formation energy is from the elements' crystals and molecules, whose runs had their own cutoff and k-meshes, with no correction. The electrons' responses are plain r²SCAN's. The spectrum is of independent electrons on a finer mesh, with the empty bands raised by HSE06's shift. Tauc's line is fitted where α is 30,000 to 200,000 per cm, and no gap is given where it ends well below the cells' lowest transitions. The index is at 633 nm, from ε∞ in a finite field, with that spectrum's dispersion.", "check_against_measurements": {"summary": "Against measurements on dense films and bulk glasses of oxides and oxynitrides, this method's mean error, and its root-mean-square error in a change, were: density 1% low and 5% (45 cases); Young's modulus 18% low and 21% (29 cases); index 1% high and 3% (34 cases); dielectric constant κ 3% low and 37% (76 cases); Tauc gap 13% low and 23% (31 cases, and 1 with no value). Over amorphous materials of all sorts, they were 1% high and 2% for 50 bond lengths, and 1% high and 13% for 53 coordination numbers. No formation energy or thermal conductivity was compared.", "properties": {"density": {"bar": "met", "least_change_taken_as_resolved": "12%"}, "Young's modulus": {"bar": "missed, with an error in a change of 21% (23% among films), against a bar of 11% and 64% for predicting no change", "least_change_taken_as_resolved": "26%"}, "refractive index": {"bar": "missed, with an error in a change of 4.1% among films, against a bar of 3.5% and 19% for predicting no change", "least_change_taken_as_resolved": "7%"}, "dielectric constant κ": {"bar": "missed, with an error in a change of 37% (45% among films), against a bar of 15% and 90% for predicting no change", "least_change_taken_as_resolved": "57%"}, "Tauc gap": {"bar": "missed, with an error in a change of 23%, against a bar of 9% and 39% for predicting no change", "least_change_taken_as_resolved": "26%"}, "mean bond length": {"bar": "missed, with an error in a change of 2.7% among films, against a bar of 2% and 22% for predicting no change", "least_change_taken_as_resolved": "4%"}, "mean coordination number": {"bar": "missed, with an error in a change of 13% (15% among films), against a bar of 10% and 69% for predicting no change", "least_change_taken_as_resolved": "17%"}}}, "atoms_in_the_cell": {"O": 70, "P": 8, "Si": 25}, "density_g_per_cm3": 2.355, "youngs_modulus_gpa": 55.083, "mean_coordination": 4.03, "mean_bond_length_angstrom": 1.601, "formation_energy_ev_per_atom": -2.761, "static_dielectric_constant": 4.09, "refractive_index": 1.491, "tauc_gap_ev": 7.729, "bulk_modulus_gpa": 36.443, "shear_modulus_gpa": 22.067, "electronic_dielectric_constant": 2.199, "hse06_gap_between_levels_at_gamma_ev": 6.431, "failures": [], "structure_from_the_learned_potential": {"cubic_cell_side_angstrom": 11.342, "positions_angstrom": {"O": [[6.744, 10.264, 0.313], [0.104, 6.696, 7.624], [2.444, 10.136, 2.521], [10.721, 9.894, 5.971], [8.881, 7.099, 8.463], [8.06, 6.503, 3.351], [4.637, 5.066, 7.838], [8.808, 4.238, 1.738], [4.628, 5.738, 11.153], [0.494, 5.173, 5.18], [7.961, 1.945, 0.75], [2.777, 9.396, 6.664], [5.1, 4.965, 2.299], [4.27, 7.182, 6.239], [5.897, 10.682, 9.224], [9.97, 0.204, 7.717], [2.19, 5.288, 7.107], [2.689, 4.671, 9.591], [7.257, 9.96, 4.86], [10.772, 6.871, 10.231], [4.64, 9.013, 10.735], [9.351, 4.555, 4.253], [1.604, 6.435, 2.872], [7.815, 3.716, 8.326], [7.649, 8.85, 2.272], [2.609, 9.628, 9.165], [10.13, 0.377, 10.24], [7.651, 9.207, 7.29], [3.174, 2.896, 7.677], [1.025, 10.89, 7.669], [10.447, 6.785, 3.734], [9.255, 7.101, 1.024], [3.381, 0.209, 7.712], [6.643, 4.199, 0.274], [0.991, 1.038, 2.626], [5.309, 9.562, 6.448], [8.883, 6.514, 5.771], [3.962, 7.446, 8.77], [10.149, 4.824, 8.653], [0.489, 7.729, 1.147], [2.927, 1.537, 9.87], [11.1, 3.452, 2.622], [3.051, 0.772, 0.98], [7.234, 0.118, 2.52], [5.117, 9.795, 2.311], [3.352, 7.816, 1.858], [9.662, 0.097, 1.45], [0.74, 10.865, 0.53], [6.398, 6.945, 7.745], [9.044, 3.822, 10.573], [5.358, 1.712, 8.525], [2.3, 3.266, 3.01], [10.658, 9.25, 8.549], [8.993, 2.025, 3.175], [7.967, 0.933, 9.085], [3.812, 8.852, 4.29], [10.072, 9.278, 11.287], [3.742, 3.348, 0.216], [6.751, 3.809, 3.871], [9.966, 2.395, 8.795], [4.697, 2.512, 2.925], [6.672, 6.731, 1.143], [1.328, 7.357, 5.39], [4.169, 4.082, 4.464], [7.096, 8.449, 9.763], [2.37, 7.644, 10.942], [2.184, 5.464, 0.747], [3.121, 1.667, 4.863], [1.309, 2.606, 0.582], [6.794, 0.137, 6.87]], "P": [[9.168, 6.124, 4.399], [3.43, 2.73, 3.927], [9.089, 3.777, 9.018], [9.503, 0.928, 8.97], [2.443, 10.333, 7.822], [5.387, 3.907, 3.399], [10.866, 10.129, 7.393], [6.81, 10.014, 6.234]], "Si": [[3.729, 1.628, 8.473], [5.795, 5.432, 0.87], [4.046, 8.713, 5.832], [3.701, 9.122, 2.704], [6.105, 9.563, 10.372], [8.075, 3.532, 0.505], [6.654, 10.069, 1.934], [4.84, 6.649, 7.667], [10.322, 6.492, 8.738], [1.987, 7.028, 1.281], [9.53, 3.548, 3.011], [6.493, 0.57, 8.408], [7.961, 7.315, 1.944], [3.258, 4.853, 11.09], [1.8, 11.319, 1.687], [0.68, 6.468, 4.13], [8.452, 1.025, 2.017], [3.38, 8.339, 9.98], [7.541, 7.909, 8.296], [2.778, 2.068, 0.049], [10.496, 10.777, 0.248], [1.007, 6.117, 6.429], [10.523, 7.735, 0.236], [1.024, 2.604, 2.202], [3.154, 4.468, 8.057]]}}, "structure_relaxed_by_dft": {"cubic_cell_side_angstrom": 11.342, "positions_angstrom": {"O": [[6.745, 10.267, 0.324], [0.112, 6.689, 7.624], [2.434, 10.128, 2.52], [10.751, 9.856, 5.982], [8.885, 7.083, 8.452], [8.054, 6.513, 3.345], [4.641, 5.056, 7.846], [8.821, 4.25, 1.711], [4.612, 5.754, 11.152], [0.478, 5.172, 5.182], [7.933, 1.962, 0.751], [2.787, 9.379, 6.692], [5.106, 4.97, 2.291], [4.264, 7.165, 6.239], [5.901, 10.667, 9.224], [9.984, 0.185, 7.711], [2.192, 5.27, 7.103], [2.689, 4.661, 9.589], [7.237, 9.946, 4.861], [10.762, 6.866, 10.237], [4.661, 8.984, 10.737], [9.349, 4.581, 4.234], [1.57, 6.425, 2.864], [7.836, 3.72, 8.275], [7.656, 8.868, 2.286], [2.632, 9.63, 9.181], [10.14, 0.379, 10.225], [7.657, 9.207, 7.286], [3.174, 2.882, 7.674], [1.032, 10.863, 7.691], [10.43, 6.81, 3.767], [9.25, 7.11, 1.025], [3.382, 0.201, 7.721], [6.646, 4.233, 0.257], [0.99, 1.046, 2.636], [5.313, 9.534, 6.469], [8.832, 6.507, 5.77], [3.944, 7.433, 8.767], [10.16, 4.816, 8.657], [0.483, 7.748, 1.144], [2.935, 1.532, 9.88], [11.107, 3.467, 2.631], [3.051, 0.777, 0.999], [7.225, 0.134, 2.53], [5.113, 9.792, 2.318], [3.345, 7.802, 1.881], [9.649, 0.12, 1.426], [0.736, 10.88, 0.53], [6.39, 6.959, 7.766], [9.022, 3.802, 10.54], [5.364, 1.705, 8.543], [2.314, 3.268, 3.013], [10.651, 9.239, 8.555], [8.991, 2.046, 3.16], [7.979, 0.913, 9.07], [3.807, 8.867, 4.303], [10.063, 9.287, 11.276], [3.743, 3.353, 0.223], [6.763, 3.828, 3.858], [9.967, 2.389, 8.776], [4.714, 2.522, 2.92], [6.663, 6.76, 1.142], [1.341, 7.351, 5.391], [4.186, 4.086, 4.456], [7.134, 8.46, 9.771], [2.368, 7.653, 10.956], [2.168, 5.466, 0.739], [3.148, 1.674, 4.86], [1.311, 2.614, 0.586], [6.777, 0.12, 6.869]], "P": [[9.147, 6.138, 4.402], [3.446, 2.733, 3.923], [9.095, 3.77, 8.99], [9.513, 0.919, 8.954], [2.454, 10.325, 7.838], [5.4, 3.917, 3.39], [10.878, 10.112, 7.399], [6.802, 10.003, 6.238]], "Si": [[3.735, 1.622, 8.481], [5.789, 5.458, 0.86], [4.044, 8.701, 5.841], [3.695, 9.121, 2.713], [6.12, 9.557, 10.381], [8.068, 3.544, 0.486], [6.65, 10.081, 1.948], [4.837, 6.641, 7.671], [10.33, 6.488, 8.738], [1.977, 7.031, 1.278], [9.531, 3.567, 2.997], [6.492, 0.558, 8.41], [7.957, 7.335, 1.942], [3.25, 4.853, 11.091], [1.792, 11.322, 1.696], [0.667, 6.473, 4.136], [8.442, 1.037, 2.011], [3.387, 8.33, 9.988], [7.554, 7.91, 8.298], [2.781, 2.068, 0.057], [10.493, 10.786, 0.24], [1.015, 6.108, 6.43], [10.516, 7.746, 0.234], [1.029, 2.613, 2.21], [3.158, 4.453, 8.056]]}}, "run_times": ["melt and quench on the learned potential PET-MAD-S 1.6, 3 runs (103 atoms): 3,433 to 6,116 s each on 4 vCPUs (AMD EPYC, Intel Xeon).", "r²SCAN+rVV10 relaxation in VASP, 6 runs (96 to 103 atoms): 302 to 518 s each on 16 vCPUs (AMD EPYC, Intel Xeon).", "r²SCAN response to a field in VASP, 4 runs (96 to 103 atoms): 743 to 1,644 s each on 16 vCPUs (AMD EPYC).", "r²SCAN response to a field in VASP (again, by damped steps, as the Born charges had missed their sum rule), 2 runs (103 atoms): 1,352 to 1,549 s each on 16 vCPUs (AMD EPYC).", "r²SCAN+rVV10 force constants in VASP, 4 runs (96 to 103 atoms): 463 to 589 s each on 16 vCPUs (AMD EPYC, Intel Xeon).", "r²SCAN+rVV10 elastic constants in VASP, 6 runs (96 to 103 atoms): 597 to 911 s each on 16 vCPUs (AMD EPYC).", "HSE06 levels in VASP, 4 runs (96 to 103 atoms): 113 to 162 s each on 16 vCPUs (AMD EPYC).", "r²SCAN optical spectrum in VASP, 4 runs (96 to 103 atoms): 437 to 812 s each on 16 vCPUs (AMD EPYC, Intel Xeon).", "melt and quench on the learned potential PET-MAD-S 1.6 (with VASP's single points, to correct its pressure), 3 runs (96 to 103 atoms): 4,314 to 6,406 s each on 4 vCPUs (AMD EPYC)."]}